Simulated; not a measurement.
{"formula": "Na3CrV2Se6", "space_group": "C2/m", "property": "electric field gradients and quadrupole couplings", "method": {"name": "r²SCAN", "program": "dft", "known_error": "In our tests on 74 crystals, none a known magnet or with a U, 83 quadrupole couplings lay typically 10% from the measured ones, but small ones can be far off, and in four salts with nearly degenerate d orbitals Fe's Mössbauer splittings were mostly 1.6 to 3 times too large."}, "notes": ["The gradients are for atoms at rest. Vzz is the tensor's principal value of largest size. A coupling is the size of eQVzz/h, for the isotope's tabulated quadrupole moment Q (Stone, IAEA, INDC(NDS)-0833, 2021). A site's number counts its element's sites in the structure's order.", "The gradients are those of the magnetic state, whose order, uneven filling of the orbitals or slight distortion can give a site a gradient or an asymmetry that the structure's symmetry forbids. Where it makes a site's atoms differ, the largest is given. An NQR line leaves out the hyperfine field of that order, which would split it.", "The remaining notes are on the crystal's structure and ground state.", "r²SCAN can choose the wrong magnetic order, or give one to a crystal that really has none."], "caution": "Some of these results are doubtful; see the notes after them.", "structure": {"cell": {"a": 6.539, "b": 11.224, "c": 7.171, "beta": 107.68}, "sites": [["Na", "2a", 0, 0, 0], ["Na", "4g", 0, 0.3306, 0], ["Cr", "2d", 0, 0.5, 0.5], ["V", "4h", 0, 0.1624, 0.5], ["Se", "4i", 0.2412, 0, 0.7088], ["Se", "8j", 0.2317, 0.334, 0.7052]], "relaxed_in": "r²SCAN", "starting_structure": "a calculated one from the Alexandria database"}, "values": {"sites": {"Na1": {"Vzz_1e21_V_per_m2": -0.34, "asymmetry": 0.19, "Vzz_axis": "at 41° to its shortest bond (to Se)", "isotope": "23Na", "quadrupole_coupling_size_MHz": 0.858, "highest_NQR_line_MHz": 0.432}, "Na2": {"Vzz_1e21_V_per_m2": -0.34, "asymmetry": 0.24, "Vzz_axis": "at 37° to its shortest bond (to Se)", "isotope": "23Na", "quadrupole_coupling_size_MHz": 0.863, "highest_NQR_line_MHz": 0.436}, "Cr": {"Vzz_1e21_V_per_m2": 0.85, "asymmetry": 0.5, "isotope": "53Cr", "quadrupole_coupling_size_MHz": 3.08, "highest_NQR_line_MHz": 1.61}, "V": {"Vzz_1e21_V_per_m2": -5.54, "asymmetry": 0.9, "isotope": "51V", "quadrupole_coupling_size_MHz": 6.96, "highest_NQR_line_MHz": 1.36}, "Se1": {"Vzz_1e21_V_per_m2": 4.57, "asymmetry": 0.9}, "Se2": {"Vzz_1e21_V_per_m2": 4.59, "asymmetry": 0.96}}}, "ground_state": {"method": "r²SCAN", "program": "dft", "energy_above_hull_meV_per_atom": 3, "magnetic_order": "ferromagnetic", "kind_of_order_is_decided_in_this_method": false}, "notes_on_the_results": {"notes": ["Where the asymmetry is near 1, Vzz's sign and axis say little.", "The remaining notes are on the crystal's structure and ground state.", "The magnetic order is undecided, since the lowest states are too close to rank with confidence.", "Calculated moments can open a gap as narrow as this crystal's in one that is really a metal, as r²SCAN's do in TaSe₂, though a real gap may also be wider."]}, "run_times": {"this_property": ["r²SCAN single point with electric field gradients, 2 runs (12 atoms, spin-polarised): 52 s (360 k-points) and 1.8 min (800 k-points) on 16 vCPUs (AMD EPYC)."]}}